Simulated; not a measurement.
{"formula": "K2YCrSe4", "space_group": "P2/m", "property": "Bader charges", "method": {"name": "r²SCAN+rVV10, with Bader's analysis of the density", "program": "our DFT code", "known_error": "In our tests on over 100 crystals, our DFT code's and VASP's mean charges of an element differed by 0.01 e in the median, and by about 0.3 e at most, in perchlorates, where our DFT code's match a calculation with all the electrons."}, "notes": ["Sites are numbered by element in the order of the structure's list, and are given only where an element's atoms differ by 0.05 e or more.", "A Bader charge is not an oxidation state: in a salt it's usually smaller, and in an alloy it also counts how the atoms share the space.", "Our own script averages the atoms' charges, and gives any maximum of the density on a bond between two like atoms of a non-metal or metalloid to those atoms.", "The remaining notes are on the crystal's structure and ground state.", "Without a U, the gap in r²SCAN+rVV10 of a compound with moments on an open d shell can be several times too narrow.", "r²SCAN+rVV10 can choose the wrong magnetic order, or give one to a crystal that really has none."], "structure": {"cell": {"a": 6.91, "b": 4.006, "c": 7.867, "beta": 107.27}, "sites": [["K", "1a", 0, 0, 0], ["K", "1e", 0.5, 0.5, 0], ["Y", "1f", 0, 0.5, 0.5], ["Cr", "1g", 0.5, 0, 0.5], ["Se", "2m", 0.256, 0, 0.7021], ["Se", "2n", 0.2922, 0.5, 0.3107]], "relaxed_in": "r²SCAN+rVV10", "starting_structure": "a calculated one from the Alexandria database"}, "values": {"mean_charges_e": {"K": 0.79, "Y": 1.95, "Cr": 1.31, "Se": -1.21}, "charges_of_unlike_sites_e": {"Se1": -1.27, "Se2": -1.15}, "mean_basin_volumes_Å3": {"K": 21.1, "Y": 14.8, "Cr": 11.8, "Se": 34.8}}, "ground_state": {"method": "r²SCAN+rVV10", "program": "our DFT code", "energy_above_hull_meV_per_atom": 60, "magnetic_order": "antiferromagnetic"}, "run_times": {"this_property": ["Our DFT code, r²SCAN+rVV10 single point with Bader charges (16 atoms, 100 k-points, spin-polarised): 36 s on 16 vCPUs (Intel Xeon)."]}}